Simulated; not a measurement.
{"material": "amorphous SiO₂/largely crystalline HfO₂ with an oxide layer of 50% Dy and 50% Zr, at 3.6×10¹⁴ cations/cm²", "family": "thinner and thicker dipole layers between amorphous silica and largely crystalline hafnia", "design": {"dopant": "Dy", "codopant": "Zr", "share": 50, "cations": 4}, "added_cations_1e14_per_cm2": {"Dy": 1.81, "Zr": 1.81}, "method": "Learned potentials made this structure. NEP89 quenched the two films, and PET-MAD relaxed them, and then, with every mass set to 25 u, melted the middle of the stack at 5000 K, held it at 3200 K for 4.5 ps, cooled it to 1400 K in 9 ps and then to 100 K, and relaxed it. r²SCAN in our DFT code at 500 eV (PAW, Γ point, dipole correction) then relaxed it for up to 12 steps, towards 0.12 eV/Å. Atoms tagged 0 stayed where the potentials put them, and those tagged 2 moved as one body. The undoped stacks' and crystalline oxides' values were calculated beforehand in our DFT code, with the same PAW files. A threshold shift is the vacuum step of a blank, which is the same stack with a layer of HfO₂, less this stack's. The learned potential is poor for open 4f shells, so it melted Y in place of Dy, and only the DFT relaxation tells the two apart. There Dy is trivalent, with its 4f electrons held in the core, so their levels are left out of the gap. The blank's layer has as many cations as this one. What HSE06 adds to the blank is taken from a blank with eight. No cell was tested for whether bonds still join the silica to the hafnia.", "check_against_measurements": "At this dose the method failed its check. With La, Al and Y, mean shifts from the blank were 0.165 V off, where predicting no shift gives 0.166, though the three came out in the measured order. From the stack with no layer, which wasn't the check's zero, they were 0.05 V off. The measured values were interpolated or scaled from other doses, and the other elements and quantities are unchecked at this one. Measured with Dy alone, in other stacks: about −0.25 V from a 1 nm cap, of which an unknown share reached the interface (Van Elshocht et al., Journal of Vacuum Science and Technology B 27, 209, 2009). No measured shift was compared for Zr.", "limits": "There is no silicon channel, gate metal or fixed charge, and the layer was put at the interface by hand. The potentials have no explicit long-range electrostatics. PET-MAD's energies favour large dipoles more than r²SCAN's do, so it probably exaggerates differences between layers. The slab's free faces can set its gap. The melt's height is fixed by an assumed volume for each oxide, which the added thickness mostly repeats.", "note": "This is one small glass. Its step scatters from glass to glass by 0.6 to 1.2 V, depending on the layer, so only the mean of many is a prediction. A state's shares are as our DFT code divides it among the atoms, and another division would give other shares.", "caution": "Some of these results are doubtful; see the notes after them.", "zero_of_the_shifts": "The blank only adds HfO₂ to HfO₂, which should shift nothing, yet its vacuum step lies 0.21 ± 0.05 V from that of the stack with no layer, for an unknown cause. So the zero of these shifts is unsure by about that much, and those from the blank were mostly more negative than the measured ones. This layer's mean shift is negative from the blank and positive from the stack with no layer, so the calculation doesn't show which way it moves a threshold.", "threshold_shift_of_all_cells_V": {"mean": -0.064, "standard_error": 0.065, "cells": 128, "mean_from_the_stack_with_no_layer": 0.15}, "r2SCAN": {"vacuum_step_hafnia_less_silica_eV": -0.468, "slab_gap_eV": 4.221, "highest_filled_state_shares": {"O": 0.94, "Si": 0.0, "Hf": 0.05, "Zr": 0.0, "Dy": 0.0}, "lowest_empty_state_shares": {"O": 0.32, "Si": 0.02, "Hf": 0.15, "Zr": 0.5, "Dy": 0.01}, "threshold_shift_V": -0.875, "largest_force_left_eV_per_angstrom": 0.109, "dopants": {"Dy": {"effective_coordination_number": 4.91, "oxygen_bond_angstrom": 2.246, "share_of_its_oxygens_on_Si": 0.44, "share_of_its_oxygens_on_Hf": 0.67}, "Zr": {"effective_coordination_number": 5.97, "oxygen_bond_angstrom": 2.112, "share_of_its_oxygens_on_Si": 0.43, "share_of_its_oxygens_on_Hf": 0.64}}, "Si_O_Si_bridges": 44, "oxygens_on_one_Si": 9, "O_O_bonds": 0}, "structure_from_the_learned_potentials": {"cell_angstrom": [10.5, 10.5, 27.0], "elements": "O O O O O Si Si O Si Si Si O Si Si O O O Si O Si Si O O Si Si Si O O O O O Si O O O O O O O O Si O O O Si O O O O O O O O Si O O O Si Si O Si Si Si O Si O Si O O O O O Hf O O O Hf O Hf O O O O O O O Hf O O O Hf Hf O O O O Hf O O O O O O Hf Hf O Hf O Hf O O Hf O O Hf Hf O O Hf O Hf O Hf O Hf O Hf O O Hf O Hf O O Hf O O O O O O O Hf Hf O O Zr Dy O O Dy O O O Zr", "tags": "10101100000011110010110100110001001100111010000101011100101101001011011021122222121211221221222121211111111222211122211221121112221212122121121111111111111", "positions_angstrom": [[1.307, 7.451, 11.17], [6.463, 9.793, 5.029], [9.526, 4.042, 16.416], [7.145, 3.904, 5.41], [7.738, 3.634, 11.351], [9.114, 1.028, 8.658], [5.062, 9.721, 5.867], [4.737, 3.018, 5.953], [2.286, 0.317, 5.946], [1.471, 7.931, 7.215], [6.609, 5.971, 8.302], [3.157, 4.156, 7.683], [2.21, 6.085, 11.326], [3.326, 8.033, 12.995], [1.063, 8.187, 8.772], [8.822, 0.825, 15.853], [5.326, 6.929, 7.927], [5.747, 4.28, 6.144], [1.406, 10.057, 10.634], [3.699, 2.698, 7.142], [0.673, 8.669, 10.243], [5.176, 3.321, 10.571], [3.79, 0.089, 5.31], [6.324, 4.403, 11.042], [8.681, 3.822, 5.977], [6.807, 9.943, 8.296], [9.65, 8.364, 10.945], [3.47, 9.019, 11.709], [4.597, 8.189, 5.757], [6.177, 4.528, 7.695], [0.676, 4.201, 8.321], [4.088, 2.299, 9.91], [8.748, 3.639, 7.597], [8.982, 10.395, 5.09], [5.972, 4.957, 12.514], [6.62, 5.602, 9.909], [1.889, 9.407, 6.658], [8.011, 6.479, 7.581], [9.65, 2.294, 9.501], [7.492, 0.952, 8.467], [2.171, 4.243, 8.954], [4.516, 2.015, 8.361], [0.733, 2.702, 14.717], [9.978, 0.842, 7.306], [9.97, 1.032, 5.69], [5.452, 10.163, 7.406], [8.366, 7.775, 5.267], [2.588, 2.993, 9.91], [2.732, 6.909, 6.963], [3.855, 0.882, 10.647], [0.962, 0.732, 5.082], [2.402, 0.68, 12.836], [8.181, 10.252, 12.1], [2.779, 10.457, 11.462], [9.45, 2.54, 5.33], [2.49, 1.681, 6.82], [10.035, 3.505, 12.646], [7.912, 9.303, 5.608], [8.467, 9.548, 10.696], [7.094, 9.24, 9.778], [9.066, 6.73, 6.321], [9.121, 4.444, 11.661], [4.341, 6.862, 6.618], [4.889, 5.607, 5.713], [0.821, 4.041, 13.598], [9.337, 5.275, 5.64], [9.733, 3.782, 8.889], [8.883, 5.823, 12.525], [0.046, 7.358, 6.652], [2.518, 5.559, 9.847], [9.592, 4.811, 10.135], [7.828, 9.237, 7.241], [9.384, 9.321, 20.431], [9.325, 5.846, 18.31], [3.836, 5.907, 18.397], [10.496, 0.571, 20.152], [6.715, 7.57, 21.522], [5.564, 2.321, 21.961], [4.124, 2.319, 20.442], [2.756, 9.312, 21.904], [0.663, 7.734, 17.147], [0.311, 5.821, 21.967], [4.729, 2.494, 14.369], [5.564, 5.824, 21.961], [6.924, 3.696, 15.876], [6.216, 8.113, 17.109], [6.716, 4.071, 21.527], [2.754, 5.816, 21.915], [3.39, 9.371, 18.232], [10.497, 4.069, 20.155], [9.381, 2.321, 20.434], [10.428, 5.955, 16.522], [2.718, 0.569, 19.956], [5.244, 4.069, 20.146], [2.755, 2.311, 21.92], [8.576, 6.736, 15.937], [9.382, 5.821, 20.43], [2.471, 3.73, 13.516], [0.312, 2.318, 21.971], [3.649, 0.212, 15.734], [4.105, 2.233, 18.333], [1.029, 0.406, 16.613], [9.464, 10.281, 9.621], [2.832, 1.79, 14.426], [10.478, 2.082, 16.544], [6.686, 2.446, 18.036], [7.99, 7.495, 17.775], [5.245, 7.567, 20.136], [4.127, 5.817, 20.441], [2.721, 7.557, 19.956], [8.003, 2.325, 21.899], [5.221, 6.21, 16.858], [3.788, 7.586, 16.326], [4.465, 8.44, 13.988], [1.464, 7.566, 21.541], [1.462, 4.066, 21.547], [7.972, 4.071, 19.942], [6.8, 9.42, 14.649], [2.488, 7.544, 17.824], [7.971, 0.575, 19.942], [6.712, 0.572, 21.525], [6.799, 5.705, 17.979], [2.654, 0.736, 17.644], [8.003, 9.322, 21.892], [7.94, 3.996, 17.735], [1.309, 2.539, 18.067], [7.778, 0.658, 17.733], [2.719, 4.059, 19.963], [0.313, 9.319, 21.969], [4.128, 9.317, 20.433], [9.161, 2.178, 18.211], [1.464, 0.567, 21.543], [1.755, 5.431, 17.07], [10.5, 7.572, 20.147], [5.295, 2.424, 16.451], [5.564, 9.321, 21.955], [8.004, 5.825, 21.894], [8.686, 9.356, 18.196], [7.974, 7.569, 19.94], [6.064, 0.453, 16.68], [5.815, 6.098, 14.953], [5.242, 0.571, 20.14], [8.431, 10.115, 14.139], [5.073, 9.245, 15.719], [0.295, 5.45, 14.461], [1.129, 5.283, 12.198], [0.061, 7.158, 13.056], [7.692, 5.28, 14.486], [3.495, 6.472, 12.278], [9.573, 8.552, 13.984], [4.414, 4.699, 13.952], [4.403, 4.384, 16.413], [2.971, 2.456, 16.307], [1.834, 7.899, 13.637], [2.8, 3.933, 17.814]]}, "structure_after_r2SCAN": {"cell_angstrom": [10.5, 10.5, 27.0], "elements": "O O O O O Si Si O Si Si Si O Si Si O O O Si O Si Si O O Si Si Si O O O O O Si O O O O O O O O Si O O O Si O O O O O O O O Si O O O Si Si O Si Si Si O Si O Si O O O O O Hf O O O Hf O Hf O O O O O O O Hf O O O Hf Hf O O O O Hf O O O O O O Hf Hf O Hf O Hf O O Hf O O Hf Hf O O Hf O Hf O Hf O Hf O Hf O O Hf O Hf O O Hf O O O O O O O Hf Hf O O Zr Dy O O Dy O O O Zr", "tags": "10101100000011110010110100110001001100111010000101011100101101001011011021122222121211221221222121211111111222211122211221121112221212122121121111111111111", "positions_angstrom": [[1.223, 7.446, 11.083], [6.463, 9.793, 5.029], [9.166, 4.035, 16.196], [7.145, 3.904, 5.41], [7.624, 3.609, 11.227], [9.115, 1.029, 8.662], [5.062, 9.721, 5.867], [4.737, 3.018, 5.953], [2.286, 0.317, 5.946], [1.471, 7.931, 7.215], [6.609, 5.971, 8.302], [3.157, 4.156, 7.683], [2.13, 6.097, 11.273], [3.205, 8.024, 12.91], [1.025, 8.19, 8.74], [8.622, 0.791, 15.763], [5.326, 6.929, 7.927], [5.747, 4.28, 6.144], [1.336, 10.072, 10.535], [3.699, 2.698, 7.142], [0.595, 8.683, 10.191], [5.058, 3.334, 10.557], [3.79, 0.089, 5.31], [6.219, 4.401, 11.002], [8.681, 3.822, 5.977], [6.807, 9.943, 8.296], [9.581, 8.351, 10.919], [3.366, 8.963, 11.583], [4.597, 8.189, 5.757], [6.177, 4.528, 7.695], [0.676, 4.201, 8.321], [4.025, 2.271, 9.898], [8.748, 3.639, 7.597], [8.982, 10.395, 5.09], [5.873, 4.903, 12.488], [6.543, 5.624, 9.906], [1.889, 9.407, 6.658], [8.011, 6.479, 7.581], [9.667, 2.294, 9.493], [7.493, 0.952, 8.465], [2.163, 4.233, 8.944], [4.516, 2.015, 8.361], [0.424, 2.791, 14.562], [9.978, 0.842, 7.306], [9.97, 1.032, 5.69], [5.452, 10.163, 7.406], [8.366, 7.775, 5.267], [2.525, 2.953, 9.87], [2.732, 6.909, 6.963], [3.798, 0.856, 10.628], [0.962, 0.732, 5.082], [2.236, 0.579, 12.765], [8.092, 10.249, 12.062], [2.698, 10.418, 11.393], [9.45, 2.54, 5.33], [2.49, 1.681, 6.82], [9.918, 3.516, 12.445], [7.912, 9.303, 5.608], [8.404, 9.533, 10.679], [7.045, 9.217, 9.754], [9.066, 6.73, 6.321], [8.97, 4.471, 11.544], [4.341, 6.862, 6.618], [4.889, 5.607, 5.713], [0.64, 4.077, 13.439], [9.337, 5.275, 5.64], [9.73, 3.78, 8.872], [8.716, 5.83, 12.41], [0.046, 7.358, 6.652], [2.511, 5.548, 9.82], [9.469, 4.862, 10.034], [7.828, 9.237, 7.241], [8.993, 9.29, 20.264], [8.993, 5.824, 18.133], [3.486, 5.884, 18.219], [10.106, 0.54, 19.984], [6.324, 7.54, 21.355], [5.173, 2.29, 21.794], [3.733, 2.288, 20.274], [2.365, 9.282, 21.736], [0.344, 7.735, 16.923], [-0.079, 5.79, 21.8], [4.401, 2.356, 14.253], [5.173, 5.793, 21.794], [6.575, 3.671, 15.64], [5.887, 8.101, 17.025], [6.325, 4.041, 21.36], [2.364, 5.785, 21.748], [2.96, 9.359, 18.076], [10.106, 4.038, 19.987], [8.99, 2.29, 20.266], [10.09, 5.959, 16.347], [2.328, 0.538, 19.789], [4.853, 4.038, 19.978], [2.364, 2.28, 21.753], [8.248, 6.745, 15.78], [8.992, 5.79, 20.263], [2.244, 3.637, 13.388], [-0.079, 2.287, 21.804], [3.54, 0.325, 15.765], [3.748, 2.144, 18.17], [0.983, 0.645, 15.907], [9.424, 10.256, 9.609], [2.344, 1.681, 14.407], [10.141, 2.144, 16.341], [6.346, 2.428, 17.85], [7.673, 7.475, 17.625], [4.854, 7.536, 19.968], [3.736, 5.786, 20.273], [2.331, 7.526, 19.788], [7.612, 2.294, 21.732], [4.889, 6.211, 16.692], [3.478, 7.612, 16.178], [4.306, 8.558, 13.88], [1.073, 7.535, 21.373], [1.071, 4.035, 21.38], [7.581, 4.04, 19.775], [6.681, 9.31, 14.612], [2.148, 7.526, 17.65], [7.581, 0.544, 19.775], [6.322, 0.541, 21.357], [6.469, 5.687, 17.799], [2.32, 0.758, 17.472], [7.612, 9.291, 21.724], [7.561, 3.974, 17.535], [0.98, 2.404, 17.87], [7.508, 0.655, 17.617], [2.328, 4.028, 19.796], [-0.078, 9.288, 21.801], [3.738, 9.286, 20.266], [8.834, 2.199, 18.05], [1.073, 0.536, 21.375], [1.356, 5.369, 16.996], [10.109, 7.541, 19.979], [4.937, 2.298, 16.256], [5.173, 9.29, 21.787], [7.613, 5.794, 21.727], [8.398, 9.329, 18.051], [7.583, 7.538, 19.772], [5.889, 0.413, 16.504], [5.477, 6.118, 14.804], [4.851, 0.54, 19.972], [8.284, 10.045, 14.097], [4.878, 9.254, 15.632], [0.119, 5.47, 14.32], [1.016, 5.295, 12.096], [-0.073, 7.16, 12.939], [7.367, 5.306, 14.325], [3.401, 6.456, 12.242], [9.446, 8.502, 13.924], [4.222, 4.495, 13.879], [4.13, 4.368, 16.276], [2.694, 2.563, 16.154], [1.705, 7.898, 13.53], [2.512, 3.935, 17.651]]}, "notes_on_the_results": {"known_limit": "Where our DFT code holds a lanthanide's 4f shell in the core, it uses pslibrary's PAW files with an added f projector. That projector was set by agreement with VASP, so a repeat in VASP isn't wholly independent. "}, "run_times": ["melt and quench of 2 cells with the learned potential PET-MAD, 64 runs (155 atoms): 1,913 to 5,503 s each on 4 vCPUs (AMD EPYC, Intel Xeon).", "r²SCAN relaxation in our DFT code, 128 runs (155 atoms): 96 to 713 s each on 16 vCPUs (AMD EPYC, Intel Xeon).", "HSE06 single point in our DFT code, 4 runs (155 atoms): 552 to 812 s each on 16 vCPUs (AMD EPYC)."]}